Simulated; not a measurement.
{"formula": "MoO3", "space_group": "Pna2_1", "property": "point defect", "of": {"defect": "interstitial Li"}, "method": {"name": "HSE06 supercell at one k-point, with the atoms held where r²SCAN left them after a search in PBEsol, and corrected for its size", "program": "VASP 6.6.1, with our DFT code for the band gap and the permittivities, and pydefect 0.10.1 for the correction"}, "notes": ["Charges from +1 to −1 were calculated, in a supercell of 64 atoms whose images lie 10.6 Å apart. There, at one mean-value k-point, away from Γ, VASP relaxed eight defect structures with PBEsol, and then, with r²SCAN, the best at each charge that the defect held. A relaxation stops, often at its first step in the second functional, once it is predicted to gain under 4 meV more in the first or 8 meV in the second, and that gain is counted. One that runs out of steps may have up to 50 meV left. The size correction (after Kumagai and Oba) uses a static permittivity of 10 to 125 by axis.", "Only its likeliest places were calculated, so a lower one may have been missed. Only the nearest neighbours are listed, so longer bonds may be left out.", "A shallow level's depth isn't the hybrid's own, since the model takes its mass and permittivity from the study in r²SCAN. In such a compound of Mo, HSE06's gap may be too wide as well as too narrow, and the levels' depths err with it.", "The remaining notes are on the crystal's structure and ground state.", "The gap in r²SCAN is typically 20 to 30% too narrow, by our tests."], "caution": "Some of these results are doubtful; see the notes after them.", "structure": {"cell": {"a": 5.587, "b": 5.423, "c": 7.163}, "sites": [["Mo", "4a", 0.0834, 0.006, 0], ["O", "4a", 0.0083, 0.9309, 0.2479], ["O", "4a", 0.1987, 0.2867, 0.4594], ["O", "4a", 0.2488, 0.271, 0.0362]], "relaxed_in": "r²SCAN", "starting_structure": "a calculated one from the Materials Project"}, "values": {"host_band_gap_eV": 3.08, "stable_charges": [1, 0], "transition_levels": [{"charges": "+1/0", "above_valence_band_eV": 3.06, "below_conduction_band_eV": 0.02, "kind": "shallow donor"}]}, "ground_state": {"method": "r²SCAN", "program": "our DFT code", "energy_above_hull_meV_per_atom": 0, "magnetic_order": "none"}, "notes_on_the_results": {"notes": ["VASP then ran HSE06 on two of the defect's structures and on the perfect cell, with the atoms held. Those are the states that were stable in r²SCAN or might become so, and the hybrid hasn't tested any other charge. The valence-band top is the perfect cell's highest level, moved by r²SCAN's step from its k-point to the true top, and the gap of 3.1 eV is HSE06's by our DFT code.", "As the Fermi level rises through the gap, the defect's charge goes from +1 to 0. (+1/0) is shallow: no deeper state of its electron was found, and a hydrogen-like model with a calculated band mass of 0.61 free-electron masses binds it by roughly 0.016 eV. No negative state was found to be stable in the gap.", "Counting from the valence-band top, the study from r²SCAN's energies, in the same gap, has (+1/0) shallow, about 0.016 eV from the conduction-band bottom by a hydrogen-like model.", "At a charge of +1, it has 3 O at 1.88 to 2.19 Å.", "In HSE06 some of the charge is in a band at a charge of 0, so that state is left out.", "These further numbers aren't settled. A state at a charge of 0 isn't counted, since some of the charge is in a band. If it is counted, then by HSE06's own states, at +1 and 0, (+1/0) lies 0.34 eV inside the conduction band. The energy of so spread an electron depends on the cell. At its one k-point, the perfect crystal's lowest empty level lies 0.39 eV above the conduction-band bottom, and the electron gains up to 0.15 eV by exchange with itself.", "The remaining notes are on the crystal's structure and ground state.", "The crystal's relaxation began in space group Pc with 16 atoms in the primitive cell, and ended within 0.03 Å of the higher symmetry of space group Pna2_1."], "on_the_method": {"known_error": "This sort of defect wasn't checked systematically, but donors' levels deeper than 0.1 eV were 0.3 eV from measured ones on average, and anion vacancies' 0.5 eV."}}, "run_times": {"this_property": ["Our DFT code, r²SCAN single point (16 atoms, 48 k-points): 7 s on 4 vCPUs (AMD EPYC).", "Our DFT code, HSE06 single point with band energies (16 atoms, 54 k-points, bands at 3 k-points): 83 s on 16 vCPUs (AMD EPYC).", "Our DFT code, r²SCAN single point with band energies (16 atoms, 96 k-points, bands at 4 k-points): 16 s on 4 vCPUs (AMD EPYC).", "Our DFT code, r²SCAN DFPT Γ-point phonons, permittivity and Born charges with their ground state (16 atoms, 72 k-points, further k-points of its own for the field's response): 53 s on 16 vCPUs (AMD EPYC).", "Our DFT code, r²SCAN DFPT Γ-point phonons with their ground state (16 atoms, 280 k-points): 2.0 min on 16 vCPUs (AMD EPYC).", "pydefect, finite-size charge corrections, 14 runs: 2 to 3 s each on 4 vCPUs (AMD EPYC), summing to 39 s.", "Its runs, timed or not, include those on the perfect crystal, and the semilocal search for the defect's structures."]}}